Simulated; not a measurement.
{"formula": "CdInAlCl6", "space_group": "P312", "property": "refractive index and optical absorption", "method": {"name": "r²SCAN+rVV10 by independent particles, moved to HSE06's gap, without excitons, local fields, phonons or spin–orbit coupling", "program": "dft", "known_error": "In our tests on 54 crystals with direct gaps over 1.2 eV, it missed the refractive index measured below the gap by 3% on average, while Abbe numbers were about a quarter too high, and absorption near the edge was often only half the measured."}, "notes": ["The onsets rest on HSE06's gap, which is too narrow in such halides, and leave out excitons, which lower a real edge and so take back part of that error. In our tests on five, that gap lay from 1.5 eV under the measured edge of absorption to 0.3 above it.", "The remaining notes are on the crystal's structure and ground state.", "The gap of a halide in r²SCAN+rVV10 is typically 25 to 35% too narrow, by our tests."], "values": {"refractive_index_at_long_wavelengths": 1.85, "electronic_permittivity": 3.43, "refractive_index_at_589_nm": 1.9, "refractive_index_at_589_nm_by_polarisation": {"across c": 1.9, "along c": 1.91}, "birefringence_at_long_wavelengths": 0.005, "birefringence_at_589_nm": 0.006, "abbe_number": 23, "onset_of_direct_absorption_at_1_per_μm_eV": 4.27, "onset_above_band_gap_eV": 0.2, "onset_of_direct_absorption_at_10_per_μm_eV": 4.5, "direct_absorption_at_589_nm_per_μm": 0, "efficiency_of_an_ideal_solar_cell_0.5_μm_thick_by_direct_absorption_percent": 0.0}, "structure": {"cell": {"a": 6.474, "c": 6.817}, "sites": [["Cd", "1a", 0, 0, 0], ["In", "1d", "1/3", "2/3", 0.5], ["Al", "1e", "2/3", "1/3", 0], ["Cl", "6l", 0.3662, 0.0501, 0.7982]], "relaxed_in": "r²SCAN+rVV10", "starting_structure": "a calculated one from the Alexandria database"}, "ground_state": {"method": "r²SCAN+rVV10", "program": "dft", "energy_above_hull_meV_per_atom": 59, "magnetic_order": "none"}, "notes_on_the_results": {"notes": ["Every transition is moved up by 0.55 eV, which makes the least direct gap 4.24 eV, as in HSE06. The band gap in HSE06 is 4.07 eV, and without phonons nothing is absorbed between the two.", "The transition across r²SCAN+rVV10's least direct gap, at A, is allowed: its Kane energy 2|p|²/m is 2.43 eV, as a mean over polarisations (0.00 across c and 7.3 along c).", "The polarisations' onsets lie close together: their spread, from where one reaches 1 per μm to where all do, is 0.05 eV.", "Up to 11 eV, the mean ε₂, smoothed by 0.1 eV, has 5 peaks, of which the lowest in energy and the most prominent are 2.4 at 5.0 eV, 3.1 at 6.8 eV, 3.7 at 9.3 eV and 4.3 at 10.6 eV."]}, "run_times": {"this_property": ["HSE06 single point with band energies (9 atoms, 3×3×3 k-mesh, bands at 5 k-points): 9 s on 16 vCPUs (AMD EPYC).", "r²SCAN+rVV10 single point with independent-particle optics (9 atoms, 81 k-points, 84 bands, k·p interpolation between the k-points): 66 s on 4 vCPUs (Intel Xeon).", "r²SCAN+rVV10 single point with independent-particle optics (9 atoms, 81 k-points, 1 k-point for the optics, 23 empty bands): 39 s on 4 vCPUs (Intel Xeon).", "Together these used 9.4 vCPU-minutes."]}}